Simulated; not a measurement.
{"formula": "C6H8O4", "space_group": "P-1", "property": "Bader charges", "method": {"name": "r²SCAN+rVV10, with Bader's analysis of the density", "program": "our DFT code", "known_error": "In our tests on over 100 crystals, our DFT code's and VASP's mean charges of an element differed by 0.01 e in the median, and by about 0.3 e at most, in perchlorates, where our DFT code's match a calculation with all the electrons."}, "notes": ["Sites are numbered by element in the order of the structure's list, and are given only where an element's atoms differ by 0.05 e or more.", "A Bader charge is not an oxidation state: in a salt it's usually smaller, and in an alloy it also counts how the atoms share the space.", "Our own script averages the atoms' charges, and gives any maximum of the density on a bond between two like atoms of a non-metal or metalloid to those atoms.", "The remaining notes are on the crystal's structure and ground state.", "In a crystal of molecules, the gap in r²SCAN+rVV10 was typically 35 to 45% narrower than by G₀W₀ in our tests."], "values": {"mean_charges_e": {"C": 0.67, "H": 0.09, "O": -1.19}, "charges_of_unlike_sites_e": {"C1": 1.64, "C2": -0.01, "C3": 0.39, "O1": -1.23, "O2": -1.14}, "mean_basin_volumes_Å3": {"C": 8.1, "H": 5.6, "O": 15.3}}, "structure": {"cell": {"a": 3.706, "b": 5.499, "c": 8.214, "alpha": 101.32, "beta": 101.84, "gamma": 102.47}, "sites": [["C", "2i", 0.1003, 0.3026, 0.1797], ["C", "2i", 0.0994, 0.1231, 0.0204], ["C", "2i", 0.3283, 0.7314, 0.3449], ["H", "2i", 0.0441, 0.7376, 0.3577], ["H", "2i", 0.2657, 0.1985, 0.9385], ["H", "2i", 0.4819, 0.683, 0.4568], ["H", "2i", 0.4851, 0.9125, 0.3289], ["O", "2i", 0.0591, 0.7545, 0.7125], ["O", "2i", 0.3018, 0.5414, 0.1908]], "relaxed_in": "r²SCAN+rVV10", "starting_structure": "a measured one from the Crystallography Open Database"}, "ground_state": {"method": "r²SCAN+rVV10", "program": "our DFT code", "energy_above_hull_meV_per_atom": 246, "magnetic_order": "none"}, "notes_on_the_results": {"notes": ["The remaining notes are on the crystal's structure and ground state.", "Its volume ends 8% smaller than in the measured structure from which it began. The calculation leaves out thermal and zero-point expansion.", "Another structure of this formula, a measured one (COD 2016736) in space group P2_1/c, made of separate C₆H₈O₄ molecules whose atoms are bonded differently, lies 78 meV per atom below the crystal."]}, "run_times": {"this_property": ["Our DFT code, r²SCAN+rVV10 single point with Bader charges (18 atoms, 280 k-points): 9 s on 16 vCPUs (AMD EPYC)."]}}